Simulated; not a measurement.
{"formula": "MgRuTaO6", "space_group": "P4_2nm", "property": "Bader charges", "method": {"name": "r²SCAN, with Bader's analysis of the density", "program": "our DFT code", "known_error": "In our tests on over 100 crystals, our DFT code's and VASP's mean charges of an element differed by 0.01 e in the median, and by about 0.3 e at most, in perchlorates, where our DFT code's match a calculation with all the electrons."}, "notes": ["A Bader charge is not an oxidation state: in a salt it's usually smaller, and in an alloy it also counts how the atoms share the space.", "Our own script averages the atoms' charges, and gives any maximum of the density on a bond between two like atoms of a non-metal or metalloid to those atoms.", "The values leave out spin–orbit coupling.", "The remaining notes are on the crystal's structure and ground state.", "The magnetic orders were compared without spin–orbit coupling, which is strong on Ru, and can change which is lowest.", "r²SCAN can choose the wrong magnetic order, or give one to a crystal that really has none."], "caution": "The crystal's structure or ground state is in some doubt; see the notes after the results.", "structure": {"cell": {"a": 4.679, "c": 9.084}, "sites": [["Mg", "2a", 0, 0, 0], ["Ru", "2a", 0, 0, 0.331], ["Ta", "2a", 0, 0, 0.6683], ["O", "4c", 0.1886, 0.1886, 0.4959], ["O", "4c", 0.199, 0.199, 0.1752], ["O", "4c", 0.2049, 0.2049, 0.8234]], "relaxed_in": "r²SCAN", "starting_structure": "a calculated one from the Alexandria database"}, "values": {"mean_charges_e": {"Mg": 1.77, "Ru": 2.21, "Ta": 3.03, "O": -1.17}, "mean_basin_volumes_Å3": {"Mg": 4.6, "Ru": 9.7, "Ta": 9.0, "O": 12.7}}, "ground_state": {"method": "r²SCAN", "program": "our DFT code", "energy_above_hull_meV_per_atom": 35, "magnetic_order": "antiferromagnetic"}, "notes_on_the_results": {"notes": ["The remaining notes are on the crystal's structure and ground state.", "Without a U, the gap in r²SCAN of a compound with moments on an open d shell can be several times too narrow."]}, "run_times": {"this_property": ["Our DFT code, r²SCAN single point with Bader charges (36 atoms, 100 k-points, spin-polarised): 33 s on 16 vCPUs (AMD EPYC)."]}}